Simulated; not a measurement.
{"material": "Nb₆C₅ on AlGaN₂(0001)", "family": "contacts to nitride semiconductors", "design": {"semiconductor": "AlGaN2", "face": "(0001)", "contact": "Nb6C5"}, "name": "Nb₆C₅ on AlGaN₂(0001)", "semiconductor": "AlGaN2", "semiconductor_face": "(0001)", "contact": "Nb6C5", "contact_structure": "relaxed from COD 1536531", "contact_space_group": "C2/m", "spin": "none, so any magnetic order is left out", "terminating_element": null, "segregated_element": null, "method": "Periodic cells of alternating semiconductor and contact, each with two interfaces and its own orientation of the contact, which takes the strain. The learned potential PET-MAD chose each cell's endings and arrangement. Our DFT code then relaxed all but the semiconductor's middle in r²SCAN (PAW, 480 eV). A barrier joins r²SCAN's Fermi level to the bulk's HSE06 band edges through the electrostatic potential in that middle, with spin–orbit coupling in the valence edge. It is the named face's, and the interface energy is the mean of that face's and the opposite one's. The interface energy is against the bulk semiconductor and the strained contact, whose strain energy is the learned potential's, at the chemical potentials given, which are in the middle of any range that is left free, and against the pure element for any added atoms. That with no reservoir has each cell at the potentials that favour it least, of those that the two crystals allow with the difference between the two mixed elements held as given. A relaxation has settled once its forces are under 0.12 eV/Å and the next step promises under 0.03 eV, or once they are under 0.35 eV/Å and two steps have gained under 0.03 eV.", "check_against_measurements": {"summary": "This method failed its comparison with measurements on such contacts. Against published electron barriers of 13 contacts on GaN and AlN, it was 1.16 eV off (root mean square), though studies of n-type and p-type layers differ by more than that among themselves. Within one study, the difference between two contacts was 1.00 eV off, which is worse than the 0.42 eV of predicting none. AlGaN₂, BN, most compounds and interface energies are unchecked. That comparison came before the search was made to favour stoichiometric faces, and a rerun of most of its cases was still worse than predicting none. The calculated gaps of GaN and AlN are 3.15 and 5.61 eV, against a measured 3.43 (Liu et al., MRS Proceedings) and 6.02 (Physical Review B 82, 075208, 2010). So these values are this method's, and aren't known to be a real contact's.", "properties": {}}, "notes": ["across this face the ordered alloy is a stack of pure planes, and each face is tried with only three of its four endings, so which parent compound's layer the contact meets, and a surplus of up to a plane, needn't be a preference", "on this polar face the barrier is rough, as the potential's slope in the semiconductor's middle is followed in a straight line to the face", "every interface is clean and at 0 K; the search lets the outer 3 to 4 Å of each crystal mix, which for a reactive metal can take up most or all of the contact, as that may be only 11 Å thick", "the search is short and can miss the lowest arrangement, and the barriers have no image lowering or band bending", "the k-mesh is shifted to leave out the zone's centre, so states at a band's very edge aren't sampled; a negative barrier means that the Fermi level lies in the band, and its size is rough", "VASP supplied the band edges' small steps from the k-mesh to the true extrema, and the spin–orbit shift", "the two mixed elements' chemical potentials differ as the energies of formation of AlN and GaN do, or as nearly as the contact allows", "in choosing the cells, any more or less N than a stoichiometric face has was priced at whichever end of the semiconductor's range of chemical potentials favours it least", "AlGaN₂ is an ordered crystal, which stands for the alloy with equal parts", "the search could add or remove outer atoms, so the element that meets the contact needn't be the one that usually ends this face"], "caution": "Some of these results are doubtful; see the notes after them.", "electron_barrier_eV": 2.1, "hole_barrier_eV": 2.08, "hse06_band_gap_eV": 4.18, "interface_energy_J_per_m2": -0.06, "interface_energy_with_no_reservoir_J_per_m2": 1.23, "values_are": "means over the cells", "cells_without_a_result": 0, "barrier_standard_error_eV": 0.14, "barrier_standard_error_is": "from these cells' scatter", "chemical_potentials_against_the_elements_eV": {"Al": -2.6, "Ga": -0.65, "N": -0.65, "Nb": -0.69, "C": -0.83}, "cells": [{"contact_face": "(001)", "contact_strains_percent": [-0.6, -0.8], "area_angstrom2": 25.7, "formula": "C15Al12Ga12N28Nb21", "electron_barrier_eV": 2.23, "hole_barrier_eV": 1.96, "interface_energy_J_per_m2": -0.27, "rough_electron_barrier_at_the_opposite_face_eV": 1.59, "k_mesh": [6, 6, 1], "largest_force_eV_per_angstrom": 0.032, "relaxation_settled": true, "thickest_mixed_layer_angstrom": 1.2, "contact_atoms": 36, "contact_atoms_over_3.6_angstrom_from_the_semiconductors": 19, "structure_from_the_learned_potential": {"lattice_angstrom": [[0.0, 5.448, 0.0], [-4.718, -2.724, 0.0], [-0.001, 1.815, 39.103]], "species": ["Nb", "Nb", "Nb", "N", "C", "C", "Nb", "Nb", "Nb", "N", "N", "N", "Ga", "Ga", "Ga", "N", "N", "N", "Al", "Al", "Al", "N", "N", "N", "Ga", "Ga", "Ga", "N", "N", "N", "Al", "Al", "Al", "N", "N", "N", "Ga", "Ga", "Ga", "N", "N", "N", "Al", "Al", "Al", "N", "N", "N", "Ga", "Ga", "Ga", "N", "N", "N", "Al", "Al", "Al", "N", "N", "N", "Nb", "Nb", "Nb", "C", "C", "C", "Nb", "Nb", "Nb", "C", "C", "Nb", "Nb", "Nb", "C", "C", "C", "Nb", "Nb", "Nb", "C", "C", "Nb", "Nb", "Nb", "C", "C", "C"], "cartesian_positions_angstrom": [[-0.058, 1.843, -15.207], [-1.523, -0.879, -15.138], [-3.151, 1.753, -15.138], [-3.146, -1.82, -13.835], [-0.0, 3.623, -13.745], [-1.57, 0.906, -13.745], [-1.602, 2.738, -12.612], [-3.15, -0.052, -12.61], [-4.678, -2.699, -12.611], [-3.144, 0.004, -10.52], [-0.004, 5.443, -10.52], [-1.567, 2.719, -10.518], [-4.716, -0.911, -9.848], [-1.574, 4.537, -9.848], [-3.145, 1.817, -9.848], [-3.145, 1.816, -7.906], [-1.573, 4.539, -7.906], [0.001, 1.815, -7.907], [-1.572, 2.723, -7.311], [0.0, 5.448, -7.311], [-3.145, -0.0, -7.311], [-3.146, 0.001, -5.434], [-0.001, 0.0, -5.433], [-1.574, 2.725, -5.434], [-4.719, -0.907, -4.75], [-1.574, 4.541, -4.75], [-3.146, 1.817, -4.75], [-4.718, -0.908, -2.798], [-1.573, 4.54, -2.798], [-3.145, 1.816, -2.798], [-3.145, 0.0, -2.226], [0.0, 0.0, -2.226], [-1.573, 2.724, -2.226], [-3.145, 0.0, -0.334], [0.0, 0.0, -0.334], [-1.573, 2.724, -0.334], [-4.718, -0.908, 0.334], [-1.573, 4.54, 0.334], [-3.145, 1.816, 0.334], [-4.718, -0.908, 2.3], [-1.573, 4.54, 2.3], [-3.145, 1.816, 2.3], [-3.145, 0.0, 2.872], [0.0, 0.0, 2.872], [-1.573, 2.724, 2.872], [-3.147, 0.001, 4.77], [-0.001, 0.001, 4.77], [-1.574, 2.724, 4.77], [-4.719, -0.907, 5.428], [-1.573, 4.541, 5.426], [-3.146, 1.817, 5.428], [-1.573, -0.908, 7.392], [-0.001, 1.816, 7.395], [-3.146, 1.816, 7.395], [-3.144, -0.001, 7.959], [-0.003, -0.001, 7.96], [-1.573, 2.726, 7.96], [-3.142, -0.005, 9.849], [-0.007, 5.442, 9.85], [-1.574, 2.728, 9.85], [-3.149, 1.816, 10.951], [-0.003, 1.817, 10.952], [-1.576, -0.906, 11.011], [-1.577, 0.912, 12.277], [-3.155, 3.626, 12.276], [-4.718, 0.902, 12.278], [-4.642, -2.682, 13.515], [-1.577, 2.627, 13.516], [-3.232, 0.043, 13.521], [-3.157, 1.809, 14.857], [-0.007, 1.818, 14.857], [-3.234, -1.87, 16.17], [-1.577, 1.0, 16.172], [-4.64, 0.857, 16.226], [-3.149, -0.006, 17.454], [-4.716, -2.72, 17.453], [-1.581, 2.711, 17.453], [-1.656, -0.866, 18.684], [-3.066, 1.86, 18.735], [-4.723, -1.009, 18.735], [-1.576, 0.896, 20.052], [-3.144, 3.629, 20.052], [-1.667, 2.666, 21.375], [-4.722, -2.624, 21.378], [-3.06, -0.055, 21.388], [-1.584, 4.539, 22.644], [-3.144, 1.805, 22.645], [-4.714, -0.914, 22.646]]}, "structure_relaxed_in_r2scan": {"lattice_angstrom": [[0.0, 5.448, 0.0], [-4.718, -2.724, 0.0], [0.022, 1.8, 39.069]], "species": ["Nb", "Nb", "Nb", "N", "C", "C", "Nb", "Nb", "Nb", "N", "N", "N", "Ga", "Ga", "Ga", "N", "N", "N", "Al", "Al", "Al", "N", "N", "N", "Ga", "Ga", "Ga", "N", "N", "N", "Al", "Al", "Al", "N", "N", "N", "Ga", "Ga", "Ga", "N", "N", "N", "Al", "Al", "Al", "N", "N", "N", "Ga", "Ga", "Ga", "N", "N", "N", "Al", "Al", "Al", "N", "N", "N", "Nb", "Nb", "Nb", "C", "C", "C", "Nb", "Nb", "Nb", "C", "C", "Nb", "Nb", "Nb", "C", "C", "C", "Nb", "Nb", "Nb", "C", "C", "Nb", "Nb", "Nb", "C", "C", "C"], "cartesian_positions_angstrom": [[-0.037, 1.836, -15.151], [-1.55, -0.89, -15.095], [-3.15, 1.787, -15.095], [-3.152, -1.813, -13.855], [0.002, 3.627, -13.775], [-1.568, 0.908, -13.775], [-1.605, 2.742, -12.629], [-3.139, -0.042, -12.63], [-4.679, -2.71, -12.63], [-3.146, 0.006, -10.506], [-0.006, 5.445, -10.506], [-1.568, 2.721, -10.504], [-4.716, -0.909, -9.856], [-1.576, 4.539, -9.858], [-3.146, 1.819, -9.858], [-3.145, 1.817, -7.891], [-1.574, 4.539, -7.891], [0.001, 1.815, -7.891], [-1.572, 2.724, -7.315], [-0.0, 5.447, -7.315], [-3.145, 0.001, -7.315], [-3.146, 0.0, -5.424], [-0.0, -0.0, -5.424], [-1.572, 2.724, -5.424], [-4.718, -0.908, -4.757], [-1.573, 4.54, -4.757], [-3.145, 1.816, -4.757], [-4.718, -0.908, -2.798], [-1.573, 4.54, -2.798], [-3.145, 1.816, -2.798], [-3.145, 0.0, -2.226], [0.0, 0.0, -2.226], [-1.573, 2.724, -2.226], [-3.145, 0.0, -0.334], [0.0, 0.0, -0.334], [-1.573, 2.724, -0.334], [-4.718, -0.908, 0.334], [-1.573, 4.54, 0.334], [-3.145, 1.816, 0.334], [-4.718, -0.908, 2.3], [-1.573, 4.54, 2.3], [-3.145, 1.816, 2.3], [-3.145, 0.0, 2.872], [0.0, 0.0, 2.872], [-1.573, 2.724, 2.872], [-3.148, 0.001, 4.762], [-0.002, 0.001, 4.763], [-1.575, 2.724, 4.763], [-4.72, -0.907, 5.43], [-1.575, 4.541, 5.428], [-3.147, 1.816, 5.43], [-1.577, -0.907, 7.386], [-0.003, 1.817, 7.39], [-3.149, 1.817, 7.39], [-3.147, -0.0, 7.966], [-0.006, -0.001, 7.964], [-1.576, 2.728, 7.964], [-3.147, -0.001, 9.849], [-0.008, 5.445, 9.845], [-1.576, 2.729, 9.845], [-3.137, 1.813, 10.946], [0.005, 1.808, 10.946], [-1.566, -0.914, 11.035], [-1.571, 0.91, 12.252], [-3.148, 3.626, 12.252], [-4.721, 0.908, 12.255], [-4.623, -2.668, 13.494], [-1.575, 2.61, 13.494], [-3.245, 0.055, 13.495], [-3.15, 1.807, 14.857], [0.004, 1.821, 14.857], [-3.234, -1.886, 16.168], [-1.559, 1.016, 16.167], [-4.611, 0.844, 16.23], [-3.133, -0.01, 17.445], [-4.71, -2.728, 17.449], [-1.568, 2.715, 17.449], [-1.655, -0.864, 18.684], [-3.055, 1.867, 18.729], [-4.72, -1.016, 18.729], [-1.562, 0.887, 20.038], [-3.124, 3.629, 20.038], [-1.662, 2.651, 21.354], [-4.702, -2.615, 21.354], [-3.029, -0.07, 21.367], [-1.545, 4.521, 22.63], [-3.136, 1.8, 22.635], [-4.702, -0.913, 22.635]]}}, {"contact_face": "(001)", "contact_strains_percent": [-0.6, -0.8], "area_angstrom2": 25.7, "formula": "C13Al12Ga12N27Nb18", "electron_barrier_eV": 2.44, "hole_barrier_eV": 1.74, "interface_energy_J_per_m2": -0.04, "rough_electron_barrier_at_the_opposite_face_eV": 1.52, "k_mesh": [6, 6, 1], "largest_force_eV_per_angstrom": 0.088, "relaxation_settled": true, "thickest_mixed_layer_angstrom": 0.0, "contact_atoms": 31, "contact_atoms_over_3.6_angstrom_from_the_semiconductors": 22, "structure_from_the_learned_potential": {"lattice_angstrom": [[0.0, 5.448, 0.0], [-4.718, -2.724, 0.0], [1.559, -0.907, 36.502]], "species": ["Nb", "Nb", "Nb", "C", "C", "C", "Nb", "Nb", "Nb", "N", "N", "N", "Ga", "Ga", "Ga", "N", "N", "N", "Al", "Al", "Al", "N", "N", "N", "Ga", "Ga", "Ga", "N", "N", "N", "Al", "Al", "Al", "N", "N", "N", "Ga", "Ga", "Ga", "N", "N", "N", "Al", "Al", "Al", "N", "N", "N", "Ga", "Ga", "Ga", "N", "N", "N", "Al", "Al", "Al", "N", "N", "N", "Nb", "Nb", "Nb", "C", "C", "C", "Nb", "Nb", "Nb", "C", "C", "Nb", "Nb", "Nb", "C", "C", "C", "Nb", "Nb", "Nb", "C", "C"], "cartesian_positions_angstrom": [[-3.14, 3.537, -15.136], [-0.065, 3.665, -15.13], [-1.497, 0.94, -15.129], [-3.141, 1.812, -13.824], [-1.559, 4.523, -13.821], [-0.004, 1.798, -13.82], [-3.141, -0.012, -12.674], [-4.712, 2.712, -12.603], [-1.571, 2.713, -12.603], [-3.145, -0.002, -10.539], [0.0, 5.446, -10.511], [-1.572, 2.723, -10.511], [-3.145, 1.804, -9.846], [-4.709, -0.905, -9.846], [-1.581, -0.905, -9.846], [0.002, 1.816, -7.906], [-3.145, 1.814, -7.906], [-1.574, -0.908, -7.905], [0.0, 5.447, -7.313], [-1.573, 2.723, -7.313], [-3.146, -0.0, -7.307], [-3.146, 0.0, -5.431], [-0.001, 0.001, -5.434], [-1.574, 2.724, -5.434], [-4.719, -0.907, -4.751], [-1.573, 4.54, -4.751], [-3.146, 1.817, -4.751], [-4.718, -0.908, -2.798], [-1.573, 4.54, -2.798], [-3.145, 1.816, -2.798], [-3.145, 0.0, -2.226], [0.0, 0.0, -2.226], [-1.573, 2.724, -2.226], [-3.145, 0.0, -0.334], [0.0, 0.0, -0.334], [-1.573, 2.724, -0.334], [-4.718, -0.908, 0.334], [-1.573, 4.54, 0.334], [-3.145, 1.816, 0.334], [-4.718, -0.908, 2.3], [-1.573, 4.54, 2.3], [-3.145, 1.816, 2.3], [-3.145, 0.0, 2.872], [0.0, 0.0, 2.872], [-1.573, 2.724, 2.872], [-3.146, 0.001, 4.769], [-0.001, 0.001, 4.769], [-1.574, 2.725, 4.769], [-4.718, -0.907, 5.428], [-1.573, 4.541, 5.428], [-3.146, 1.817, 5.428], [-3.146, 1.817, 7.395], [-1.573, -0.908, 7.395], [0.0, 1.817, 7.395], [-1.573, 2.723, 7.957], [-0.002, 0.002, 7.957], [-3.144, 0.002, 7.957], [-1.573, 2.717, 9.845], [-0.005, 0.0, 9.845], [-3.141, -0.0, 9.845], [-3.145, -1.813, 10.943], [-4.719, 0.91, 10.943], [-1.573, 0.91, 11.008], [-3.153, 1.817, 12.271], [-4.713, -0.907, 12.271], [-1.574, 4.532, 12.272], [-4.641, 2.673, 13.509], [-3.228, -0.05, 13.51], [-1.576, 2.814, 13.514], [-3.146, 3.63, 14.85], [-0.009, 3.631, 14.851], [-3.235, 1.86, 16.167], [-4.639, -0.866, 16.168], [-1.578, 4.438, 16.218], [-1.578, 2.716, 17.446], [-4.713, 2.716, 17.447], [-3.162, -0.007, 17.447], [-1.58, 0.992, 18.676], [-4.643, 0.853, 18.731], [-3.234, 3.577, 18.732], [-3.149, 1.801, 20.049], [-0.012, 1.8, 20.049]]}, "structure_relaxed_in_r2scan": {"lattice_angstrom": [[0.0, 5.448, 0.0], [-4.718, -2.724, 0.0], [1.563, -0.916, 36.479]], "species": ["Nb", "Nb", "Nb", "C", "C", "C", "Nb", "Nb", "Nb", "N", "N", "N", "Ga", "Ga", "Ga", "N", "N", "N", "Al", "Al", "Al", "N", "N", "N", "Ga", "Ga", "Ga", "N", "N", "N", "Al", "Al", "Al", "N", "N", "N", "Ga", "Ga", "Ga", "N", "N", "N", "Al", "Al", "Al", "N", "N", "N", "Ga", "Ga", "Ga", "N", "N", "N", "Al", "Al", "Al", "N", "N", "N", "Nb", "Nb", "Nb", "C", "C", "C", "Nb", "Nb", "Nb", "C", "C", "Nb", "Nb", "Nb", "C", "C", "C", "Nb", "Nb", "Nb", "C", "C"], "cartesian_positions_angstrom": [[-3.139, 3.539, -15.124], [-0.075, 3.679, -15.11], [-1.489, 0.951, -15.114], [-3.142, 1.816, -13.835], [-1.562, 4.533, -13.83], [0.002, 1.809, -13.825], [-3.138, -0.007, -12.701], [-4.71, 2.722, -12.607], [-1.575, 2.722, -12.607], [-3.144, -0.002, -10.518], [0.002, 5.448, -10.496], [-1.571, 2.723, -10.498], [-3.144, 1.802, -9.858], [-4.705, -0.903, -9.857], [-1.581, -0.903, -9.857], [0.001, 1.816, -7.89], [-3.145, 1.815, -7.89], [-1.573, -0.908, -7.89], [0.0, 5.448, -7.317], [-1.572, 2.724, -7.317], [-3.145, 0.0, -7.313], [-3.145, -0.0, -5.422], [0.0, 0.0, -5.424], [-1.573, 2.724, -5.424], [-4.718, -0.908, -4.758], [-1.572, 4.54, -4.758], [-3.145, 1.816, -4.758], [-4.718, -0.908, -2.798], [-1.573, 4.54, -2.798], [-3.145, 1.816, -2.798], [-3.145, 0.0, -2.226], [0.0, 0.0, -2.226], [-1.573, 2.724, -2.226], [-3.145, 0.0, -0.334], [0.0, 0.0, -0.334], [-1.573, 2.724, -0.334], [-4.718, -0.908, 0.334], [-1.573, 4.54, 0.334], [-3.145, 1.816, 0.334], [-4.718, -0.908, 2.3], [-1.573, 4.54, 2.3], [-3.145, 1.816, 2.3], [-3.145, 0.0, 2.872], [0.0, 0.0, 2.872], [-1.573, 2.724, 2.872], [-3.146, -0.0, 4.76], [-0.0, 0.0, 4.76], [-1.573, 2.724, 4.76], [-4.718, -0.908, 5.432], [-1.573, 4.54, 5.432], [-3.146, 1.816, 5.432], [-3.147, 1.817, 7.387], [-1.574, -0.909, 7.386], [0.0, 1.816, 7.386], [-1.573, 2.722, 7.965], [-0.003, 0.001, 7.965], [-3.144, 0.001, 7.964], [-1.574, 2.722, 9.843], [-0.0, 0.001, 9.842], [-3.144, -0.002, 9.841], [-3.145, -1.823, 10.946], [-4.711, 0.907, 10.954], [-1.578, 0.908, 11.032], [-3.146, 1.815, 12.252], [-4.716, -0.908, 12.253], [-1.573, 4.541, 12.255], [-4.621, 2.666, 13.492], [-3.236, -0.058, 13.49], [-1.575, 2.826, 13.494], [-3.138, 3.635, 14.854], [-0.006, 3.638, 14.853], [-3.252, 1.87, 16.158], [-4.62, -0.854, 16.157], [-1.577, 4.428, 16.23], [-1.572, 2.718, 17.439], [-4.72, 2.726, 17.436], [-3.147, -0.002, 17.442], [-1.571, 1.01, 18.655], [-4.622, 0.854, 18.715], [-3.241, 3.579, 18.72], [-3.142, 1.802, 20.033], [-0.011, 1.802, 20.032]]}}, {"contact_face": "(13-1)", "contact_strains_percent": [-0.4, -0.8], "area_angstrom2": 51.4, "formula": "C25Al24Ga24N55Nb36", "electron_barrier_eV": 1.86, "hole_barrier_eV": 2.32, "interface_energy_J_per_m2": -0.11, "rough_electron_barrier_at_the_opposite_face_eV": 1.57, "k_mesh": [4, 4, 1], "largest_force_eV_per_angstrom": 0.053, "relaxation_settled": true, "thickest_mixed_layer_angstrom": 1.3, "contact_atoms": 61, "contact_atoms_over_3.6_angstrom_from_the_semiconductors": 30, "structure_from_the_learned_potential": {"lattice_angstrom": [[-6.291, 0.0, 0.0], [1.573, -8.172, 0.0], [1.55, -0.911, 36.512]], "species": ["Nb", "Nb", "Nb", "Nb", "Nb", "Nb", "N", "C", "C", "C", "C", "C", "Nb", "Nb", "Nb", "Nb", "Nb", "Nb", "N", "N", "N", "N", "N", "N", "Ga", "Ga", "Ga", "Ga", "Ga", "Ga", "N", "N", "N", "N", "N", "N", "Al", "Al", "Al", "Al", "Al", "Al", "N", "N", "N", "N", "N", "N", "Ga", "Ga", "Ga", "Ga", "Ga", "Ga", "N", "N", "N", "N", "N", "N", "Al", "Al", "Al", "Al", "Al", "Al", "N", "N", "N", "N", "N", "N", "Ga", "Ga", "Ga", "Ga", "Ga", "Ga", "N", "N", "N", "N", "N", "N", "Al", "Al", "Al", "Al", "Al", "Al", "N", "N", "N", "N", "N", "N", "Ga", "Ga", "Ga", "Ga", "Ga", "Ga", "N", "N", "N", "N", "N", "N", "Al", "Al", "Al", "Al", "Al", "Al", "N", "N", "N", "N", "N", "N", "Nb", "Nb", "Nb", "Nb", "Nb", "Nb", "C", "C", "C", "C", "C", "Nb", "Nb", "Nb", "Nb", "Nb", "Nb", "C", "C", "C", "C", "C", "Nb", "Nb", "Nb", "Nb", "Nb", "Nb", "C", "C", "C", "C", "C", "Nb", "Nb", "Nb", "Nb", "Nb", "Nb", "C", "C", "C", "C", "C"], "cartesian_positions_angstrom": [[-3.14, -7.179, -15.203], [-3.095, -1.843, -15.217], [-0.035, -1.896, -15.181], [-4.678, -4.518, -15.109], [-1.604, -4.523, -15.11], [0.006, -7.328, -15.098], [-4.716, -0.921, -13.887], [-3.147, -3.66, -13.813], [-1.567, -0.887, -13.795], [-1.564, -6.378, -13.784], [0.006, -3.641, -13.772], [-4.718, -6.376, -13.779], [0.003, -5.456, -12.648], [-1.588, -2.704, -12.624], [-3.142, -5.478, -12.614], [-6.222, -0.049, -12.615], [-3.205, -0.048, -12.611], [-4.701, -2.673, -12.61], [-0.0, -5.449, -10.526], [1.564, -8.166, -10.521], [-1.562, -8.167, -10.519], [-4.719, -2.738, -10.519], [-1.571, -2.725, -10.518], [-3.145, -5.453, -10.512], [-4.718, -0.91, -9.858], [-3.142, -3.636, -9.844], [-4.723, -6.353, -9.843], [-1.567, -6.354, -9.842], [-0.003, -3.64, -9.845], [-1.571, -0.912, -9.843], [-4.718, -0.909, -7.913], [-3.145, -3.633, -7.904], [-4.719, -6.356, -7.902], [-1.571, -6.356, -7.902], [-0.0, -3.633, -7.904], [-1.572, -0.908, -7.904], [-4.718, -2.724, -7.313], [-3.146, -0.0, -7.312], [0.001, -0.0, -7.312], [-3.146, -5.449, -7.31], [-1.572, -2.725, -7.31], [0.0, -5.448, -7.307], [-3.147, -5.447, -5.432], [-4.72, -2.723, -5.435], [-0.001, -5.447, -5.431], [-1.574, -2.723, -5.433], [-1.574, -8.172, -5.435], [-0.001, 0.0, -5.434], [-4.719, -6.356, -4.752], [-0.001, -3.63, -4.752], [-1.574, -6.356, -4.752], [-3.147, -3.631, -4.752], [-4.719, -0.907, -4.752], [-1.574, -0.907, -4.752], [-4.718, -6.356, -2.798], [0.0, -3.632, -2.798], [-1.573, -6.356, -2.798], [-3.145, -3.632, -2.798], [-4.718, -0.908, -2.798], [-1.573, -0.908, -2.798], [-3.145, -5.448, -2.226], [-4.718, -2.724, -2.226], [0.0, -5.448, -2.226], [-1.573, -2.724, -2.226], [-1.573, -8.172, -2.226], [0.0, 0.0, -2.226], [-3.145, -5.448, -0.334], [-4.718, -2.724, -0.334], [0.0, -5.448, -0.334], [-1.573, -2.724, -0.334], [-1.573, -8.172, -0.334], [0.0, 0.0, -0.334], [-4.718, -6.356, 0.334], [0.0, -3.632, 0.334], [-1.573, -6.356, 0.334], [-3.145, -3.632, 0.334], [-4.718, -0.908, 0.334], [-1.573, -0.908, 0.334], [-4.718, -6.356, 2.3], [0.0, -3.632, 2.3], [-1.573, -6.356, 2.3], [-3.145, -3.632, 2.3], [-4.718, -0.908, 2.3], [-1.573, -0.908, 2.3], [-3.145, -5.448, 2.872], [-4.718, -2.724, 2.872], [0.0, -5.448, 2.872], [-1.573, -2.724, 2.872], [-1.573, -8.172, 2.872], [0.0, 0.0, 2.872], [-3.146, -5.445, 4.773], [-4.719, -2.724, 4.769], [-0.002, -5.445, 4.768], [-1.574, -2.724, 4.769], [-1.574, -8.172, 4.77], [-0.002, -0.001, 4.771], [-4.722, -6.354, 5.42], [-0.001, -3.629, 5.428], [-1.571, -6.357, 5.424], [-3.146, -3.626, 5.428], [-4.718, -0.909, 5.427], [-1.575, -0.91, 5.428], [-0.0, -3.632, 7.395], [-4.722, -6.352, 7.391], [-1.573, -0.91, 7.398], [-1.569, -6.357, 7.394], [-4.718, -0.909, 7.397], [-3.146, -3.63, 7.401], [-3.145, -5.451, 7.924], [1.573, -8.169, 7.937], [-0.002, -5.442, 7.964], [-4.722, -2.724, 7.966], [-1.57, -2.725, 7.967], [-3.146, -0.001, 7.967], [-3.146, -5.447, 9.83], [-4.717, -8.171, 9.83], [-3.143, -0.009, 9.844], [-0.002, -5.406, 9.854], [-1.54, -2.747, 9.859], [-4.754, -2.745, 9.86], [-0.002, -1.714, 10.863], [-4.652, -4.584, 10.903], [-1.64, -4.582, 10.903], [-3.146, -1.823, 10.976], [-0.023, -7.227, 10.977], [-3.128, -7.282, 11.018], [-4.733, -0.934, 12.242], [-4.727, -6.347, 12.247], [-3.15, -3.647, 12.248], [-1.57, -6.336, 12.26], [-1.562, -0.918, 12.256], [-3.109, -0.028, 13.466], [-3.156, -5.381, 13.477], [-0.042, -0.051, 13.474], [-4.678, -2.67, 13.592], [-1.624, -2.715, 13.624], [0.0, -5.543, 13.615], [-3.154, -1.828, 14.836], [-1.582, -4.557, 14.841], [-0.007, -7.271, 14.844], [-0.006, -1.813, 14.848], [-4.723, -4.548, 14.856], [0.036, -3.663, 16.063], [-1.583, -0.821, 16.072], [-3.196, -3.711, 16.093], [-1.542, -6.295, 16.203], [-4.73, -1.014, 16.22], [-4.771, -6.344, 16.233], [-0.014, -5.46, 17.437], [-0.014, -0.025, 17.445], [-4.732, -2.735, 17.45], [-3.157, -5.45, 17.453], [-3.156, -0.008, 17.459], [-3.118, -7.289, 18.663], [-4.738, -4.46, 18.678], [-0.055, -7.339, 18.698], [0.028, -1.765, 18.81], [-1.586, -4.639, 18.817], [-3.203, -1.802, 18.819], [-4.734, -0.928, 20.048], [-3.164, -3.657, 20.056], [-1.59, -6.351, 20.043], [-1.587, -0.913, 20.066], [-0.014, -3.661, 20.034]]}, "structure_relaxed_in_r2scan": {"lattice_angstrom": [[-6.291, 0.0, 0.0], [1.573, -8.172, 0.0], [1.55, -0.91, 36.459]], "species": ["Nb", "Nb", "Nb", "Nb", "Nb", "Nb", "N", "C", "C", "C", "C", "C", "Nb", "Nb", "Nb", "Nb", "Nb", "Nb", "N", "N", "N", "N", "N", "N", "Ga", "Ga", "Ga", "Ga", "Ga", "Ga", "N", "N", "N", "N", "N", "N", "Al", "Al", "Al", "Al", "Al", "Al", "N", "N", "N", "N", "N", "N", "Ga", "Ga", "Ga", "Ga", "Ga", "Ga", "N", "N", "N", "N", "N", "N", "Al", "Al", "Al", "Al", "Al", "Al", "N", "N", "N", "N", "N", "N", "Ga", "Ga", "Ga", "Ga", "Ga", "Ga", "N", "N", "N", "N", "N", "N", "Al", "Al", "Al", "Al", "Al", "Al", "N", "N", "N", "N", "N", "N", "Ga", "Ga", "Ga", "Ga", "Ga", "Ga", "N", "N", "N", "N", "N", "N", "Al", "Al", "Al", "Al", "Al", "Al", "N", "N", "N", "N", "N", "N", "Nb", "Nb", "Nb", "Nb", "Nb", "Nb", "C", "C", "C", "C", "C", "Nb", "Nb", "Nb", "Nb", "Nb", "Nb", "C", "C", "C", "C", "C", "Nb", "Nb", "Nb", "Nb", "Nb", "Nb", "C", "C", "C", "C", "C", "Nb", "Nb", "Nb", "Nb", "Nb", "Nb", "C", "C", "C", "C", "C"], "cartesian_positions_angstrom": [[-3.123, -7.228, -15.138], [-3.113, -1.834, -15.168], [0.0, -1.879, -15.149], [-4.667, -4.53, -15.089], [-1.598, -4.516, -15.104], [0.025, -7.332, -15.082], [-4.701, -0.904, -13.919], [-3.129, -3.66, -13.807], [-1.561, -0.903, -13.821], [-1.552, -6.381, -13.794], [0.019, -3.639, -13.763], [-4.689, -6.372, -13.776], [0.005, -5.449, -12.686], [-1.572, -2.699, -12.632], [-3.126, -5.442, -12.62], [-6.222, -0.073, -12.63], [-3.194, -0.06, -12.628], [-4.704, -2.64, -12.628], [0.0, -5.446, -10.525], [1.569, -8.162, -10.506], [-1.559, -8.164, -10.51], [-4.715, -2.734, -10.508], [-1.571, -2.724, -10.501], [-3.146, -5.451, -10.5], [-4.716, -0.904, -9.878], [-3.14, -3.633, -9.854], [-4.725, -6.349, -9.856], [-1.562, -6.349, -9.856], [0.002, -3.638, -9.859], [-1.565, -0.907, -9.856], [-4.718, -0.909, -7.898], [-3.146, -3.633, -7.888], [-4.721, -6.355, -7.891], [-1.573, -6.356, -7.891], [-0.001, -3.633, -7.891], [-1.573, -0.908, -7.89], [-4.719, -2.722, -7.318], [-3.147, -0.001, -7.318], [0.002, -0.0, -7.318], [-3.147, -5.448, -7.315], [-1.573, -2.724, -7.315], [-0.001, -5.447, -7.312], [-3.146, -5.448, -5.423], [-4.719, -2.723, -5.424], [-0.001, -5.447, -5.421], [-1.573, -2.723, -5.423], [-1.573, -8.171, -5.424], [0.0, 0.001, -5.425], [-4.718, -6.356, -4.758], [-0.0, -3.631, -4.758], [-1.574, -6.356, -4.758], [-3.146, -3.631, -4.759], [-4.718, -0.907, -4.759], [-1.573, -0.907, -4.759], [-4.718, -6.356, -2.798], [0.0, -3.632, -2.798], [-1.573, -6.356, -2.798], [-3.145, -3.632, -2.798], [-4.718, -0.908, -2.798], [-1.573, -0.908, -2.798], [-3.145, -5.448, -2.226], [-4.718, -2.724, -2.226], [0.0, -5.448, -2.226], [-1.573, -2.724, -2.226], [-1.573, -8.172, -2.226], [0.0, 0.0, -2.226], [-3.145, -5.448, -0.334], [-4.718, -2.724, -0.334], [0.0, -5.448, -0.334], [-1.573, -2.724, -0.334], [-1.573, -8.172, -0.334], [0.0, 0.0, -0.334], [-4.718, -6.356, 0.334], [0.0, -3.632, 0.334], [-1.573, -6.356, 0.334], [-3.145, -3.632, 0.334], [-4.718, -0.908, 0.334], [-1.573, -0.908, 0.334], [-4.718, -6.356, 2.3], [0.0, -3.632, 2.3], [-1.573, -6.356, 2.3], [-3.145, -3.632, 2.3], [-4.718, -0.908, 2.3], [-1.573, -0.908, 2.3], [-3.145, -5.448, 2.872], [-4.718, -2.724, 2.872], [0.0, -5.448, 2.872], [-1.573, -2.724, 2.872], [-1.573, -8.172, 2.872], [0.0, 0.0, 2.872], [-3.146, -5.447, 4.769], [-4.718, -2.722, 4.762], [-0.001, -5.448, 4.763], [-1.575, -2.722, 4.762], [-1.573, -8.171, 4.765], [-0.0, 0.001, 4.767], [-4.721, -6.355, 5.426], [-0.001, -3.629, 5.422], [-1.571, -6.357, 5.431], [-3.147, -3.627, 5.429], [-4.717, -0.908, 5.433], [-1.575, -0.908, 5.432], [-0.002, -3.63, 7.37], [-4.723, -6.353, 7.392], [-1.574, -0.91, 7.391], [-1.571, -6.355, 7.395], [-4.717, -0.909, 7.392], [-3.149, -3.629, 7.391], [-3.146, -5.447, 7.931], [1.572, -8.171, 7.95], [-0.003, -5.432, 7.964], [-4.73, -2.727, 7.969], [-1.568, -2.728, 7.964], [-3.144, -0.003, 7.983], [-3.151, -5.444, 9.841], [-4.712, -8.157, 9.835], [-3.142, -0.001, 9.854], [-0.005, -5.374, 9.849], [-1.536, -2.766, 9.846], [-4.774, -2.756, 9.853], [-0.005, -1.696, 10.87], [-4.644, -4.587, 10.898], [-1.638, -4.582, 10.884], [-3.145, -1.834, 11.002], [-0.018, -7.214, 11.007], [-3.112, -7.304, 11.037], [-4.731, -0.932, 12.233], [-4.724, -6.348, 12.251], [-3.143, -3.627, 12.234], [-1.568, -6.328, 12.26], [-1.559, -0.928, 12.228], [-3.094, -0.05, 13.436], [-3.157, -5.359, 13.434], [-0.046, -0.064, 13.433], [-4.676, -2.665, 13.553], [-1.623, -2.716, 13.59], [-0.007, -5.555, 13.61], [-3.152, -1.826, 14.819], [-1.576, -4.56, 14.838], [0.005, -7.265, 14.844], [0.003, -1.806, 14.852], [-4.716, -4.558, 14.838], [0.048, -3.679, 16.013], [-1.568, -0.797, 16.051], [-3.19, -3.734, 16.054], [-1.532, -6.282, 16.208], [-4.716, -1.03, 16.213], [-4.767, -6.328, 16.239], [-0.013, -5.447, 17.436], [-0.002, -0.033, 17.412], [-4.735, -2.738, 17.434], [-3.144, -5.45, 17.446], [-3.14, -0.012, 17.435], [-3.113, -7.298, 18.638], [-4.73, -4.45, 18.652], [-0.042, -7.343, 18.68], [0.033, -1.77, 18.783], [-1.573, -4.647, 18.803], [-3.192, -1.799, 18.798], [-4.723, -0.927, 20.024], [-3.154, -3.657, 20.015], [-1.585, -6.361, 20.017], [-1.578, -0.914, 20.038], [-0.006, -3.649, 20.007]]}}, {"contact_face": "(13-1)", "contact_strains_percent": [-0.4, -0.8], "area_angstrom2": 51.4, "formula": "C25Al24Ga24N54Nb36", "electron_barrier_eV": 1.88, "hole_barrier_eV": 2.3, "interface_energy_J_per_m2": 0.2, "rough_electron_barrier_at_the_opposite_face_eV": 1.6, "k_mesh": [4, 4, 1], "largest_force_eV_per_angstrom": 0.11, "relaxation_settled": true, "thickest_mixed_layer_angstrom": 0.0, "contact_atoms": 61, "contact_atoms_over_3.6_angstrom_from_the_semiconductors": 42, "structure_from_the_learned_potential": {"lattice_angstrom": [[-6.291, 0.0, 0.0], [1.573, -8.172, 0.0], [-0.002, -1.796, 36.495]], "species": ["Nb", "Nb", "Nb", "Nb", "Nb", "Nb", "C", "C", "C", "C", "C", "Nb", "Nb", "Nb", "Nb", "Nb", "Nb", "N", "N", "N", "N", "N", "N", "Ga", "Ga", "Ga", "Ga", "Ga", "Ga", "N", "N", "N", "N", "N", "N", "Al", "Al", "Al", "Al", "Al", "Al", "N", "N", "N", "N", "N", "N", "Ga", "Ga", "Ga", "Ga", "Ga", "Ga", "N", "N", "N", "N", "N", "N", "Al", "Al", "Al", "Al", "Al", "Al", "N", "N", "N", "N", "N", "N", "Ga", "Ga", "Ga", "Ga", "Ga", "Ga", "N", "N", "N", "N", "N", "N", "Al", "Al", "Al", "Al", "Al", "Al", "N", "N", "N", "N", "N", "N", "Ga", "Ga", "Ga", "Ga", "Ga", "Ga", "N", "N", "N", "N", "N", "N", "Al", "Al", "Al", "Al", "Al", "Al", "N", "N", "N", "N", "N", "N", "Nb", "Nb", "Nb", "Nb", "Nb", "Nb", "C", "C", "C", "C", "C", "Nb", "Nb", "Nb", "Nb", "Nb", "Nb", "C", "C", "C", "C", "C", "Nb", "Nb", "Nb", "Nb", "Nb", "Nb", "C", "C", "C", "C", "C", "Nb", "Nb", "Nb", "Nb", "Nb", "Nb", "C", "C", "C", "C", "C"], "cartesian_positions_angstrom": [[-1.563, -1.005, -15.208], [-1.607, -6.348, -15.225], [-4.671, -6.301, -15.19], [-0.025, -3.695, -15.085], [-3.105, -3.659, -15.084], [-4.716, -0.842, -15.068], [-1.555, -4.547, -13.797], [-3.141, -7.294, -13.786], [-3.141, -1.8, -13.767], [0.009, -1.806, -13.761], [-4.722, -4.556, -13.761], [-4.711, -2.733, -12.642], [-3.126, -5.487, -12.636], [-1.565, -2.715, -12.619], [-1.495, -8.13, -12.588], [1.508, -8.127, -12.588], [-0.003, -5.528, -12.582], [-4.718, -2.726, -10.53], [-3.146, -5.449, -10.52], [-1.572, -2.726, -10.516], [-6.283, -0.006, -10.517], [-3.151, -0.006, -10.515], [0.002, -5.442, -10.511], [-3.147, -3.635, -9.851], [0.003, -3.625, -9.847], [-4.712, -6.355, -9.845], [-1.577, -6.354, -9.845], [-4.716, -0.921, -9.848], [-1.572, -0.914, -9.845], [-4.718, -0.909, -7.907], [0.001, -3.632, -7.905], [-1.572, -6.357, -7.906], [-3.146, -3.632, -7.906], [-4.718, -6.357, -7.906], [-1.572, -0.908, -7.906], [-3.145, -5.447, -7.311], [-1.573, -2.726, -7.311], [0.0, -5.448, -7.311], [-3.146, -0.001, -7.311], [0.001, -0.001, -7.311], [-4.718, -2.725, -7.309], [-3.147, -5.448, -5.434], [-4.719, -2.723, -5.432], [-0.001, -5.448, -5.434], [-1.574, -2.723, -5.434], [-1.574, -8.172, -5.434], [-0.001, 0.0, -5.434], [-4.719, -6.355, -4.752], [-0.001, -3.631, -4.752], [-1.574, -6.355, -4.752], [-3.146, -3.631, -4.752], [-4.719, -0.907, -4.752], [-1.574, -0.907, -4.752], [-4.718, -6.356, -2.798], [0.0, -3.632, -2.798], [-1.573, -6.356, -2.798], [-3.145, -3.632, -2.798], [-4.718, -0.908, -2.798], [-1.573, -0.908, -2.798], [-3.145, -5.448, -2.226], [-4.718, -2.724, -2.226], [0.0, -5.448, -2.226], [-1.573, -2.724, -2.226], [-1.573, -8.172, -2.226], [0.0, 0.0, -2.226], [-3.145, -5.448, -0.334], [-4.718, -2.724, -0.334], [0.0, -5.448, -0.334], [-1.573, -2.724, -0.334], [-1.573, -8.172, -0.334], [0.0, 0.0, -0.334], [-4.718, -6.356, 0.334], [0.0, -3.632, 0.334], [-1.573, -6.356, 0.334], [-3.145, -3.632, 0.334], [-4.718, -0.908, 0.334], [-1.573, -0.908, 0.334], [-4.718, -6.356, 2.3], [0.0, -3.632, 2.3], [-1.573, -6.356, 2.3], [-3.145, -3.632, 2.3], [-4.718, -0.908, 2.3], [-1.573, -0.908, 2.3], [-3.145, -5.448, 2.872], [-4.718, -2.724, 2.872], [0.0, -5.448, 2.872], [-1.573, -2.724, 2.872], [-1.573, -8.172, 2.872], [0.0, 0.0, 2.872], [-3.146, -5.447, 4.77], [-4.718, -2.722, 4.772], [-0.002, -5.448, 4.772], [-1.575, -2.72, 4.772], [-1.573, -8.173, 4.771], [-0.002, -0.001, 4.771], [-4.717, -6.357, 5.422], [-0.003, -3.628, 5.42], [-1.576, -6.358, 5.422], [-3.145, -3.632, 5.427], [-4.719, -0.905, 5.426], [-1.574, -0.905, 5.434], [-0.003, -3.63, 7.39], [-1.574, -6.357, 7.391], [-4.718, -6.356, 7.391], [-4.718, -0.909, 7.395], [-3.143, -3.638, 7.397], [-1.573, -0.904, 7.407], [-0.001, -5.445, 7.924], [-4.718, -2.729, 7.941], [-4.716, -8.17, 7.968], [-3.146, -5.453, 7.966], [-1.576, -8.17, 7.97], [-1.574, -2.723, 7.973], [-0.003, -5.452, 9.832], [-4.72, -2.728, 9.836], [-1.574, -2.722, 9.851], [-3.147, -5.49, 9.857], [-4.689, -8.155, 9.863], [-1.605, -8.155, 9.863], [-4.72, -1.011, 10.87], [-4.784, -6.312, 10.909], [-1.509, -6.312, 10.907], [-1.575, -0.896, 10.984], [-3.126, -3.67, 10.988], [-0.023, -3.611, 11.023], [0.011, -1.794, 12.248], [-4.715, -4.556, 12.253], [-0.001, -7.252, 12.254], [-1.58, -4.566, 12.265], [-3.162, -1.809, 12.262], [-1.615, -2.702, 13.474], [0.001, -5.518, 13.483], [-4.682, -2.68, 13.481], [-0.045, -0.058, 13.596], [-3.101, -0.012, 13.63], [-3.152, -5.359, 13.624], [-1.571, -0.901, 14.842], [-1.572, -6.345, 14.847], [-3.147, -3.63, 14.853], [-4.722, -0.917, 14.854], [-4.722, -6.355, 14.863], [-3.189, -7.238, 16.07], [-3.147, -1.906, 16.075], [0.042, -7.188, 16.099], [-1.614, -4.606, 16.207], [-0.001, -1.714, 16.225], [-4.675, -4.556, 16.241], [-3.14, -5.441, 17.446], [-4.714, -2.706, 17.446], [-4.715, -8.166, 17.456], [-0.0, -5.452, 17.463], [-1.575, -2.719, 17.466], [-0.04, -3.604, 18.674], [-4.715, -6.441, 18.685], [-3.104, -3.553, 18.707], [-4.756, -0.968, 18.815], [-1.57, -6.257, 18.829], [-1.528, -0.92, 18.841], [0.006, -1.806, 20.059], [0.007, -7.242, 20.058], [-1.566, -4.537, 20.062], [-3.144, -1.818, 20.072], [-3.145, -7.249, 20.064]]}, "structure_relaxed_in_r2scan": {"lattice_angstrom": [[-6.291, 0.0, 0.0], [1.573, -8.172, 0.0], [0.009, -1.807, 36.465]], "species": ["Nb", "Nb", "Nb", "Nb", "Nb", "Nb", "C", "C", "C", "C", "C", "Nb", "Nb", "Nb", "Nb", "Nb", "Nb", "N", "N", "N", "N", "N", "N", "Ga", "Ga", "Ga", "Ga", "Ga", "Ga", "N", "N", "N", "N", "N", "N", "Al", "Al", "Al", "Al", "Al", "Al", "N", "N", "N", "N", "N", "N", "Ga", "Ga", "Ga", "Ga", "Ga", "Ga", "N", "N", "N", "N", "N", "N", "Al", "Al", "Al", "Al", "Al", "Al", "N", "N", "N", "N", "N", "N", "Ga", "Ga", "Ga", "Ga", "Ga", "Ga", "N", "N", "N", "N", "N", "N", "Al", "Al", "Al", "Al", "Al", "Al", "N", "N", "N", "N", "N", "N", "Ga", "Ga", "Ga", "Ga", "Ga", "Ga", "N", "N", "N", "N", "N", "N", "Al", "Al", "Al", "Al", "Al", "Al", "N", "N", "N", "N", "N", "N", "Nb", "Nb", "Nb", "Nb", "Nb", "Nb", "C", "C", "C", "C", "C", "Nb", "Nb", "Nb", "Nb", "Nb", "Nb", "C", "C", "C", "C", "C", "Nb", "Nb", "Nb", "Nb", "Nb", "Nb", "C", "C", "C", "C", "C", "Nb", "Nb", "Nb", "Nb", "Nb", "Nb", "C", "C", "C", "C", "C"], "cartesian_positions_angstrom": [[-1.579, -1.009, -15.218], [-1.62, -6.33, -15.233], [-4.68, -6.269, -15.2], [-0.032, -3.687, -15.078], [-3.121, -3.65, -15.082], [-4.734, -0.817, -15.052], [-1.582, -4.519, -13.816], [-3.149, -7.259, -13.828], [-3.148, -1.785, -13.811], [-0.01, -1.798, -13.801], [-4.723, -4.539, -13.794], [-4.72, -2.73, -12.668], [-3.14, -5.48, -12.672], [-1.57, -2.696, -12.632], [-1.535, -8.133, -12.562], [1.532, -8.122, -12.57], [-0.01, -5.485, -12.584], [-4.706, -2.729, -10.508], [-3.137, -5.446, -10.493], [-1.567, -2.724, -10.495], [-6.278, -0.008, -10.494], [-3.144, -0.004, -10.496], [0.007, -5.45, -10.495], [-3.139, -3.639, -9.866], [0.012, -3.627, -9.87], [-4.699, -6.348, -9.863], [-1.576, -6.345, -9.856], [-4.711, -0.93, -9.855], [-1.565, -0.919, -9.853], [-4.716, -0.911, -7.891], [0.002, -3.634, -7.893], [-1.571, -6.36, -7.886], [-3.144, -3.633, -7.886], [-4.716, -6.359, -7.888], [-1.571, -0.91, -7.889], [-3.144, -5.448, -7.318], [-1.571, -2.729, -7.319], [0.002, -5.449, -7.319], [-3.144, -0.0, -7.316], [0.002, 0.001, -7.317], [-4.716, -2.729, -7.317], [-3.144, -5.448, -5.422], [-4.718, -2.724, -5.422], [0.001, -5.448, -5.423], [-1.571, -2.724, -5.423], [-1.572, -8.173, -5.422], [0.001, -0.0, -5.423], [-4.717, -6.356, -4.76], [0.001, -3.632, -4.76], [-1.572, -6.356, -4.76], [-3.144, -3.632, -4.761], [-4.717, -0.908, -4.759], [-1.572, -0.908, -4.76], [-4.718, -6.356, -2.798], [0.0, -3.632, -2.798], [-1.573, -6.356, -2.798], [-3.145, -3.632, -2.798], [-4.718, -0.908, -2.798], [-1.573, -0.908, -2.798], [-3.145, -5.448, -2.226], [-4.718, -2.724, -2.226], [0.0, -5.448, -2.226], [-1.573, -2.724, -2.226], [-1.573, -8.172, -2.226], [0.0, 0.0, -2.226], [-3.145, -5.448, -0.334], [-4.718, -2.724, -0.334], [0.0, -5.448, -0.334], [-1.573, -2.724, -0.334], [-1.573, -8.172, -0.334], [0.0, 0.0, -0.334], [-4.718, -6.356, 0.334], [0.0, -3.632, 0.334], [-1.573, -6.356, 0.334], [-3.145, -3.632, 0.334], [-4.718, -0.908, 0.334], [-1.573, -0.908, 0.334], [-4.718, -6.356, 2.3], [0.0, -3.632, 2.3], [-1.573, -6.356, 2.3], [-3.145, -3.632, 2.3], [-4.718, -0.908, 2.3], [-1.573, -0.908, 2.3], [-3.145, -5.448, 2.872], [-4.718, -2.724, 2.872], [0.0, -5.448, 2.872], [-1.573, -2.724, 2.872], [-1.573, -8.172, 2.872], [0.0, 0.0, 2.872], [-3.146, -5.446, 4.761], [-4.718, -2.724, 4.764], [-0.001, -5.445, 4.762], [-1.576, -2.72, 4.765], [-1.572, -8.172, 4.763], [-0.002, -0.0, 4.763], [-4.719, -6.356, 5.427], [-0.004, -3.628, 5.429], [-1.574, -6.355, 5.426], [-3.145, -3.632, 5.436], [-4.719, -0.906, 5.432], [-1.574, -0.906, 5.443], [-0.006, -3.63, 7.388], [-1.573, -6.353, 7.381], [-4.723, -6.354, 7.383], [-4.719, -0.91, 7.387], [-3.147, -3.638, 7.396], [-1.574, -0.903, 7.405], [-0.003, -5.443, 7.939], [-4.72, -2.728, 7.96], [-4.713, -8.166, 7.983], [-3.148, -5.457, 7.974], [-1.58, -8.166, 7.979], [-1.578, -2.722, 7.995], [-0.003, -5.441, 9.845], [-4.726, -2.746, 9.843], [-1.581, -2.723, 9.863], [-3.148, -5.52, 9.854], [-4.674, -8.142, 9.862], [-1.613, -8.132, 9.856], [-4.719, -1.028, 10.872], [-4.794, -6.305, 10.905], [-1.511, -6.313, 10.892], [-1.578, -0.897, 11.009], [-3.138, -3.68, 11.016], [-0.039, -3.595, 11.046], [0.01, -1.788, 12.238], [-4.72, -4.55, 12.253], [-0.008, -7.267, 12.239], [-1.583, -4.569, 12.263], [-3.164, -1.796, 12.231], [-1.626, -2.674, 13.444], [0.006, -5.53, 13.445], [-4.678, -2.661, 13.44], [-0.048, -0.058, 13.557], [-3.102, -0.011, 13.594], [-3.149, -5.347, 13.611], [-1.573, -0.9, 14.82], [-1.58, -6.339, 14.833], [-3.159, -3.638, 14.857], [-4.726, -0.919, 14.858], [-4.727, -6.34, 14.848], [-3.197, -7.221, 16.016], [-3.147, -1.92, 16.05], [0.035, -7.173, 16.054], [-1.614, -4.619, 16.2], [-0.008, -1.695, 16.215], [-4.678, -4.565, 16.242], [-3.137, -5.454, 17.433], [-4.72, -2.697, 17.405], [-4.71, -8.159, 17.438], [-0.005, -5.457, 17.452], [-1.58, -2.712, 17.433], [-0.037, -3.589, 18.636], [-4.71, -6.444, 18.652], [-3.114, -3.545, 18.672], [-4.751, -0.975, 18.798], [-1.569, -6.24, 18.808], [-1.534, -0.925, 18.838], [0.004, -1.799, 20.035], [0.007, -7.238, 20.015], [-1.564, -4.526, 20.02], [-3.141, -1.819, 20.047], [-3.144, -7.248, 20.025]]}}], "notes_on_the_results": {"notes": ["in cells 1, 2, 3 and 4 the two interfaces together hold much more N than the semiconductor's formula gives, as the search could add and remove atoms; a real contact with less N to draw on could have another barrier", "a negative interface energy may mean that the two crystals gain by reacting, or may come from where a free chemical potential was put in its range. The barrier is that of the arrangements found, and another search could give a different one", "the search could add or remove atoms at the chemical potentials given, as if from a reservoir, and the interface energy includes what that gained; had the two crystals been their only source, with pure elements left over or the alloy's proportions shifted, the same cells would give 1.23 J/m², or less if those elements reacted in turn"]}, "run_times": ["structure search with the learned potential PET-MAD, 4 runs (82 to 164 atoms): 294 to 892 s each on 16 vCPUs (AMD EPYC, Intel Xeon).", "r²SCAN relaxation in our DFT code, 4 runs (82 to 164 atoms): 152 to 193 s each on 16 vCPUs (AMD EPYC, Intel Xeon).", "r²SCAN single point in our DFT code (88 atoms): 261 s on 16 vCPUs (Intel Xeon).", "r²SCAN single point in our DFT code, 3 runs (82 to 164 atoms): 75 to 152 s each on 16 vCPUs (AMD EPYC)."]}